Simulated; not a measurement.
{"formula": "Sc2Zr3Si4", "space_group": "P2_1/c", "property": "Bader charges", "method": {"name": "r²SCAN, with Bader's analysis of the density", "program": "our DFT code", "known_error": "In our tests on over 100 crystals, our DFT code's and VASP's mean charges of an element differed by 0.01 e in the median, and by about 0.3 e at most, in perchlorates, where our DFT code's match a calculation with all the electrons."}, "notes": ["Sites are numbered by element in the order of the structure's list, and are given only where an element's atoms differ by 0.05 e or more.", "A Bader charge is not an oxidation state: in a salt it's usually smaller, and in an alloy it also counts how the atoms share the space.", "Our own script averages the atoms' charges, and gives any maximum of the density on a bond between two like atoms of a non-metal or metalloid to those atoms.", "Electrons between the atoms, as in an electride, count as an atom's unless the density has a maximum there."], "values": {"mean_charges_e": {"Sc": 1.52, "Zr": 1.25, "Si": -1.7}, "charges_of_unlike_sites_e": {"Zr1": 1.18, "Zr2": 1.29}, "mean_basin_volumes_Å3": {"Sc": 12.4, "Zr": 15.5, "Si": 24.9}}, "structure": {"cell": {"a": 7.159, "b": 7.183, "c": 6.958, "beta": 107.52}, "sites": [["Sc", "4e", 0.3043, 0.1764, 0.4209], ["Zr", "2a", 0, 0, 0], ["Zr", "4e", 0.2508, 0.6831, 0.2512], ["Si", "4e", 0.0137, 0.1228, 0.6262], ["Si", "4e", 0.4183, 0.5247, 0.6306]], "relaxed_in": "r²SCAN", "starting_structure": "a calculated one from the Alexandria database"}, "ground_state": {"method": "r²SCAN", "program": "our DFT code", "energy_above_hull_meV_per_atom": 36, "magnetic_order": "none"}, "run_times": {"this_property": ["Our DFT code, r²SCAN single point with Bader charges (18 atoms, 280 k-points): 20 s on 16 vCPUs (AMD EPYC)."]}}